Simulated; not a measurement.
{"formula": "ScAsS3", "space_group": "Pnma", "property": "point defect", "of": {"defect": "F on S's site", "site": ["S", "4c", 0.4926, 0.25, 0.6183]}, "method": {"name": "r²SCAN+rVV10 supercell at one k-point, searched from several starting structures in PBEsol, corrected for its size, and set against HSE06's band edges", "program": "VASP 6.6.1, with our DFT code for the band edges and the permittivity, and pydefect 0.10.1 for the correction"}, "notes": ["Charges from +1 to −1 were calculated, in a supercell of 60 atoms whose images lie 9.5 Å apart. There, at one mean-value k-point, away from Γ, VASP relaxed 13 defect structures with PBEsol, and then, with r²SCAN+rVV10, the best at each charge that the defect held. A relaxation stops, often at its first step in the second functional, once it is predicted to gain under 4 meV more in the first or 8 meV in the second, and that gain is counted. One that runs out of steps may have up to 50 meV left. The size correction (after Kumagai and Oba) uses a static permittivity of 14 to 21 by axis. Of three sites it is on the one that is lowest at a charge of +1, by 0.13 and 0.76 eV in PBEsol. Its other charges were started only there, and on another site its levels may differ.", "Only the nearest neighbours are listed, so longer bonds may be left out."], "caution": "Some of these results are doubtful; see the notes after them.", "values": {"host_band_gap_eV": 1.59, "stable_charges": [1, 0], "transition_levels": [{"charges": "+1/0", "above_valence_band_eV": 1.56, "below_conduction_band_eV": 0.03, "kind": "shallow donor"}], "formation_energy_with_fermi_level_at_valence_band_top_eV": {"+1": -0.54, "0": 1.02}, "formation_energy_with_fermi_level_in_mid_gap_eV": 0.26, "growth_for_these_energies": {"favours_the_defect": "most", "chemical_potentials_from_elements_at_0_K_eV": {"F": -3.97, "S": -0.21}, "in_equilibrium_with": ["the phases into which the crystal would decompose, in its place", "solid As₂S₃ from the Materials Project", "solid Sc₂S₃ from the Materials Project", "solid As₄S₄ from the Materials Project", "solid ScF₃ from the Materials Project"]}}, "structure": {"cell": {"a": 9.532, "b": 3.614, "c": 12.889}, "sites": [["Sc", "4c", 0.1503, 0.25, 0.0364], ["As", "4c", 0.0607, 0.25, 0.639], ["S", "4c", 0.1624, 0.25, 0.478], ["S", "4c", 0.304, 0.25, 0.2062], ["S", "4c", 0.4926, 0.25, 0.6183]], "relaxed_in": "r²SCAN+rVV10", "starting_structure": "a calculated one from the Alexandria database"}, "ground_state": {"method": "r²SCAN+rVV10", "program": "our DFT code", "energy_above_hull_meV_per_atom": 48, "magnetic_order": "none"}, "notes_on_the_results": {"notes": ["Aligned by the mean electrostatic potential, HSE06's valence-band top lies 0.30 eV below r²SCAN+rVV10's, and its conduction-band bottom 0.26 eV above r²SCAN+rVV10's, whose gap is 1.03 eV with the supercell's settings. Unless it is said below, a deep level stays put while those edges move, so its depth changes by that edge's shift.", "The level (+1/0) is shallow: no deeper state of its electron was found by a search that began in PBEsol, and a hydrogen-like model with a calculated band mass of 0.53 free-electron masses binds it by roughly 0.029 eV. No negative state was found to be stable in the gap (though the crossing (+1/−1) lies only 0.04 eV inside the conduction band).", "At a charge of +1, it has 3 Sc at 2.20 Å, where S had 3 Sc at 2.50 Å, and lies 0.6 Å off the site.", "At a charge of −1 it or the atoms near it can rearrange, but the best such structure that was found misses being stable by 0.11 eV where it comes nearest: it has 3 Sc at 2.07 to 2.42 Å, where S had 3 Sc at 2.50 Å, and lies 0.7 Å off the site, and one S atom has moved 1.5 Å towards the defect's site.", "These energies put the crystal 48 meV per atom above its competing phases of other formulas, so it is taken as level with them, which narrows the chemical potentials' range or fixes them.", "At a charge of −1 the extra electrons spread widely from each of the search's usual starting structures that settled in PBEsol, whose conduction band lies too low. So four distorted starting structures were relaxed again at a k-point where that band lies 0.75 eV higher. The lowest structure that kept those electrons localised was relaxed in r²SCAN+rVV10 at the usual k-point, and kept them there too.", "These numbers aren't settled, and are only for information. With the Fermi level at the valence-band top, the formation energy came out at 2.72 eV at a charge of −1.", "F₂ is taken as no richer than at 1000 K and 1 bar, and all else is at 0 K. With the Fermi level less than 0.54 eV above the valence-band top its energy is below zero, so it would form until it had pushed the Fermi level back.", "The remaining notes are on the crystal's structure and ground state.", "At its size, the gap in r²SCAN+rVV10 is typically 20 to 40% too narrow, by our tests, and can be under half the real one."], "on_the_method": {"known_error": "Twenty donors' levels were 0.15 eV from measured ones on average, but the seven deeper than 0.1 eV were 0.4 off and the worst 1.4; formation energies were 0.5 eV off for Schottky and Frenkel pairs, nearly all in halides, and a like calculation of neutral oxygen vacancies was 0.8 eV off."}}, "run_times": {"this_property": ["Our DFT code, r²SCAN single point, 2 runs (20 atoms): 14 s (20 k-points) and 29 s (84 k-points) on 4 vCPUs (AMD EPYC).", "Our DFT code, r²SCAN single point with band energies (20 atoms, 20 k-points, bands at 66 k-points): 11 s on 16 vCPUs (AMD EPYC).", "Our DFT code, r²SCAN single point with band energies, 5 runs (20 atoms): from 13 s (20 k-points, bands at 5 k-points) to 19 s (20 k-points, bands at 14 k-points) on 4 vCPUs (AMD EPYC), summing to 83 s.", "Our DFT code, HSE06 single point with band energies (20 atoms, 48 k-points, bands at 2 k-points): 2.0 min on 32 vCPUs (AMD EPYC).", "Our DFT code, r²SCAN DFPT Γ-point phonons, permittivity and Born charges with their ground state (20 atoms, 60 k-points, further k-points of its own for the field's response): 2.6 min on 16 vCPUs (AMD EPYC).", "pydefect, finite-size charge corrections, 13 runs: 2 to 5 s each on 4 vCPUs (Intel Xeon), summing to 34 s.", "Its runs, timed or not, include those on the perfect crystal, and any on an element, but not those behind its hull of competing phases."]}}